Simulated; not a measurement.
{"formula": "YMg2Ni2", "space_group": "I4/mmm", "property": "relaxed structure and formation energy", "method": {"name": "r²SCAN", "program": "dft", "known_error": "On alloys and other crystals with few anions or none in our tests, it missed measured formation enthalpies by 0.05 eV per atom and volumes by 1.5% on average. Its competing phases and elements may have used any of our builds. Put on one zero, their energies agreed within 0.13 meV per atom in nine of ten, but about one magnetic run in fifty ended in another state."}, "notes": ["A learned potential took the relaxation's first steps, and DFT finished it. No distortion of lower symmetry was looked for, except any that an order of spins or orbitals brings, so the crystal may be unstable against one.", "The hull is built from a list of measured and predicted phases of these elements, in the same method. Most of those were relaxed by a learned potential and then loosely by DFT, which in a few left the potential's cell as it was.", "In our tests the cohesive energies of 22 transition metals missed by 0.4 eV per atom on average, and a compound carries its elements' errors in proportion.", "The states at the Fermi level are averaged over about 0.1 eV.", "The formation energy is relative to hcp Y (ferromagnetic in r²SCAN, unlike the real metal; the moments lower that metal by about 40 meV per Y atom), hcp Mg and ferromagnetic fcc Ni.", "Our list of phases has no other structure of this formula, so none was compared."], "structure": {"cell": {"a": 4.002, "c": 11.392}, "sites": [["Y", "2a", 0, 0, 0], ["Mg", "4d", 0, 0.5, 0.25], ["Ni", "4e", 0, 0, 0.4017]], "relaxed_in": "r²SCAN", "before_relaxation": {"source": "a calculated one from the Open Quantum Materials Database", "space_group": "I4/mmm", "cell": {"a": 3.989, "c": 11.49}, "sites": [["Y", "2a", 0, 0, 0], ["Mg", "4d", 0, 0.5, 0.25], ["Ni", "4e", 0, 0, 0.4003]]}}, "values": {"formation_energy_eV_per_atom": -0.167, "energy_above_hull_meV_per_atom": 84, "cohesive_energy_eV_per_atom": 3.54, "band_gap_eV": 0.0, "states_at_fermi_level_per_eV_per_atom": 0.62, "unenhanced_sommerfeld_coefficient_mJ_per_K2_per_mol_of_atoms": 1.46, "density_g_per_cm3": 4.64, "volume_Å3_per_atom": 18.25, "magnetic_order": "none", "dimensions_of_bonding": 3, "is_polar": false, "nearest_neighbours_Å": {"Ni–Ni": 2.24, "Mg–Ni": 2.64, "Y–Ni": 3.04}, "neighbours": {"Y": "8 Ni at 3.04 Å and 8 Mg at 3.48 Å", "Mg": "4 Ni at 2.64 Å, 4 Mg at 2.83 Å and 4 Y at 3.48 Å", "Ni": "1 Ni at 2.24 Å, 4 Mg at 2.64 Å and 4 Y at 3.04 Å"}, "lowest_mixture_of_other_formulas": [{"formula": "YMgNi4", "space_group": "F-43m", "share_of_atoms": 0.4, "formation_energy_eV_per_atom": -0.337, "structure_is_from": "the Materials Project"}, {"formula": "Y2Mg3Ni2", "space_group": "Cmmm", "share_of_atoms": 0.333, "formation_energy_eV_per_atom": -0.248, "structure_is_by_analogy": true}, {"formula": "YMg5Ni", "space_group": "Cmcm", "share_of_atoms": 0.267, "formation_energy_eV_per_atom": -0.127, "structure_is_by_analogy": true}], "energy_above_that_mixture_meV_per_atom": 84}, "notes_on_the_results": {"notes": ["No lower state came from starting with parallel or opposed spins."]}, "run_times": {"relaxation_and_ground_state": ["The learned potential PET-OMat, first guess at the structure, which DFT may not use (5 atoms): 8 s on 4 vCPUs (AMD EPYC).", "r²SCAN single point, 12 runs: from 7 s (5 atoms, 100 k-points, spin-polarised) to 41 s (10 atoms, 200 k-points, spin-polarised, light settings) on 4 vCPUs, summing to 3.9 min.", "r²SCAN relaxation (5 atoms, 400 k-points, 5 steps): 11 s on 4 vCPUs (AMD EPYC).", "r²SCAN single point with band energies (5 atoms, 512 k-points, bands at 187 k-points): 15 s on 4 vCPUs (AMD EPYC).", "Together these used 18 vCPU-minutes."]}}